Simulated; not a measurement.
{"series": "Guests making the same hops into vacancies of amorphous Ru₃₇Ta₃₇N₂₆, in which only the guest changes", "guest": "Ag", "host": "amorphous Ru₃₇Ta₃₇N₂₆", "what": "One Ag atom on a site of Ru or Ta, hopping into a vacancy of that site's element beside it. A real glass needn't diffuse by vacancies, which can close up, above all when it's warm.", "method": "Plane-wave PAW DFT in our DFT code, in neutral cells at the host's own lattice, with a Gaussian smearing of 0.1 eV and no vibrational terms. r²SCAN relaxed the atoms to about 0.025 eV/Å, and ran climbing-image elastic bands to 0.06, at the one k-point (¼, ¼, ¼) and without the program's default test that a top has only one unstable direction. Its energies are single points with a search for lower electronic states, on a shifted 2×2×2 mesh, with a smooth cutoff centred on 510 eV, and are extrapolated to no smearing. PBEsol and RPBE have the same structures, scaled to the host's volume in that functional, with no relaxation or search of their own, so a very low barrier can come out negative. They start from r²SCAN's state, or for a foreign guest from V to Ni afresh, with a moment on it.", "search": "The learned potential PET-MAD-S 1.6 tried 24 random vacancies, each with up to three of its nearest like atoms. 21 stayed open at both ends of a hop with a barrier, and each took its easiest such hop. r²SCAN ran 12 of them for the host's own atom, and these are among those that it confirmed. So they aren't a fair sample of all its sites, and probably favour that atom over a guest. A guest starts from that atom's band. The potential also relaxed three bowed paths for it, and r²SCAN ran the lowest that went another way, if that was about as low. Other neighbours' hops, and the vacancy's way back round the guest, weren't tried.", "definitions": "The substitution energy is that of exchanging a host atom for the guest, with both elements as reservoirs. It and the binding count from any lower state to which the host relaxed once its atom was put back (host_settled_by_eV). A vacancy's formation energy is against its own element too. The binding is positive where the guest makes the vacancy cheaper to form. The barrier is the path's top over its start. The activation over the host's own atom is the guest's barrier, less that atom's on the same hop and less the binding. An element's reference is its crystal, relaxed in each functional: face-centred cubic Ag; hexagonal close-packed Ru; body-centred cubic Ta. A rate is (kT/h) exp(−barrier/kT), with that prefactor assumed, for a guest that is already at the start. It ignores the hop back, and so is no rate of diffusion. Neighbours lie within 0.45 Å of the sum of the two covalent radii. Charges and volumes are Bader's, and are null where the program warned of unstable basins at or beside the guest, and for Be, whose charges proved erratic. Moments are Hirshfeld's, and in a host that is otherwise no magnet a small one on the cell alone may be an artefact. atoms_near lists those within 3.6 Å of the guest, by their x, y and z from it in Å. band is at the one k-point, and gives each image's distance of the guest from its start in Å, and its energy in eV. Of the other bands, an unfinished one was usually stopped as too high, so its top is no saddle, and one to no well ends under 0.05 eV below its top. band's_warnings are the program's own codes. estimated_change_at_a_relaxed_volume_eV comes from the pressures and the bulk modulus, and isn't included in any value.", "lab_check": "This sort of host hasn't been checked. In metallic glasses, changes between guests in the main method's mean activation over the host's own atom missed those in measured activation energies of diffusion by 105% of their size.", "known_errors": "Sites differ, and one guest's barriers in one host scatter by a median 60% of their mean. A missed path leaves a barrier too high. Twice as many bowed paths from another seed moved 48 barriers by a mean of 0.000 eV (0.0% of their mean size). Going from the one k-point to the mesh moved 1309 barriers of voids and vacancies by a mean of 0.05 eV (5% of their mean size), and a 3×3×3 mesh then moved 16 voids' barriers by a mean of 0.02 eV (1% of their mean size). VASP's r²SCAN, on the same structures, differed from 23 barriers by a mean of 0.005 eV (0.5% of their mean size). The test of a top's order left 13 voids' barriers unchanged, 12 of them in metallic glasses. Three more, in trial cells of nitrides, gave no comparison, as the repeat found a lower start. No larger cell was tried.", "the_host": {"cells": "3 periodic cells with no surface, chosen from four or five for a low energy and no strong Bragg peak, though so small a cell can be partly ordered or demixed. Learned potentials quenched them from the melt (NEP89, under 1 GPa, at about 40 and 100 K/ps), with springs to keep hot anions from pairing. The learned PET-MAD-S 1.6 annealed each briefly and kept whichever of 540 or more local disturbances, swaps of unlike atoms among them, lowered it, and r²SCAN relaxed it to about zero stress. Such a glass can still settle further, and a deposited film can be more porous, less pure or crystalline.", "atoms_in_a_cell": {"N": 28, "Ru": 40, "Ta": 40}, "in_r²SCAN_without_spin": {"density_g_cm3": 13.24, "one_cell's_rough_bulk_modulus_GPa": 230, "states_at_the_Fermi_level_per_eV_and_atom": 0.48, "mean_Bader_charges_e": {"N": -1.59, "Ru": -0.57, "Ta": 1.68}}}, "over_the_hops": {"on_Ru_sites": {"substitution_energy_eV": {"count": 2, "mean": {"r²SCAN": 1.39, "PBEsol": 1.16, "RPBE": 1.29}, "r²SCAN's_range": [1.18, 1.6], "r²SCAN's_standard_error": 0.21, "methods'_agreement_beyond_0.05_eV": {"on_each_member's_sign": {"agree": 2, "disagree": 0}, "on_each_pair's_order": {"agree": 1, "disagree": 0}}}, "binding_to_the_vacancy_eV": {"count": 1, "mean": {"r²SCAN": -0.06, "PBEsol": -0.11, "RPBE": -0.06}, "methods'_agreement_beyond_0.05_eV": {"on_each_member's_sign": {"agree": 1, "disagree": 0}}}, "barrier_eV": null, "activation_over_the_host's_own_atom_eV": null}, "on_Ta_sites": {"substitution_energy_eV": {"count": 2, "mean": {"r²SCAN": 3.04, "PBEsol": 3.08, "RPBE": 2.89}, "r²SCAN's_range": [2.7, 3.38], "r²SCAN's_standard_error": 0.34, "methods'_agreement_beyond_0.05_eV": {"on_each_member's_sign": {"agree": 2, "disagree": 0}, "on_each_pair's_order": {"agree": 1, "disagree": 0}}}, "binding_to_the_vacancy_eV": {"count": 2, "mean": {"r²SCAN": -0.39, "PBEsol": -0.4, "RPBE": -0.29}, "r²SCAN's_range": [-0.57, -0.2], "r²SCAN's_standard_error": 0.18, "methods'_agreement_beyond_0.05_eV": {"on_each_member's_sign": {"agree": 2, "disagree": 0}, "on_each_pair's_order": {"agree": 1, "disagree": 0}}}, "barrier_eV": {"count": 2, "mean": {"r²SCAN": 0.32, "PBEsol": 0.25, "RPBE": 0.25}, "r²SCAN's_range": [0.18, 0.47], "r²SCAN's_standard_error": 0.14, "methods'_agreement_beyond_0.05_eV": {"on_each_member's_sign": {"agree": 2, "disagree": 0}, "on_each_pair's_order": {"agree": 1, "disagree": 0}}}, "activation_over_the_host's_own_atom_eV": {"count": 2, "mean": {"r²SCAN": -0.8, "PBEsol": -0.91, "RPBE": -0.96}, "r²SCAN's_range": [-0.8, -0.79], "r²SCAN's_standard_error": 0.0, "methods'_agreement_beyond_0.05_eV": {"on_each_member's_sign": {"agree": 2, "disagree": 0}, "on_each_pair's_order": {"agree": 0, "disagree": 1}}}}}, "hops": [{"hop": 1, "cell": 1, "between_sites_of": "Ru", "no_barrier": "The guest hardly rests at its start, as its path rises by under 0.05 eV, on the band or in the single points.", "no_binding": "The pair falls from its start with hardly any barrier, so that is no resting place.", "substitution_energy_eV": {"r²SCAN": 1.6, "PBEsol": 1.36, "RPBE": 1.53}, "barrier_of_the_host's_own_atom_eV": {"r²SCAN": 0.83, "PBEsol": 0.74, "RPBE": 0.73}, "vacancy's_formation_energy_with_no_guest_eV": {"PBEsol": 1.61, "RPBE": 1.44}, "in_r²SCAN": {"with_no_vacancy": {"distance_from_the_site_Å": 0.1, "neighbours": {"Ru": {"count": 8, "shortest_Å": 2.57, "mean_Å": 2.87}, "Ta": {"count": 5, "shortest_Å": 2.74, "mean_Å": 2.91}}, "charge_e": -0.45, "volume_Å³": 15.9, "moment_μB": 0.0}, "at_the_start": {"neighbours": {"Ru": {"count": 6, "shortest_Å": 2.69, "mean_Å": 2.88}, "Ta": {"count": 5, "shortest_Å": 2.7, "mean_Å": 2.87}}, "charge_e": -0.42, "volume_Å³": 17.5, "moment_μB": 0.0, "atoms_near": "Ru -1.62 1.13 -1.83; Ru 0.28 -1.32 2.32; Ta 2.43 1.18 0.16; Ta -2.30 -1.14 1.02; Ta 0.86 0.23 -2.67; Ru 1.06 1.30 2.31; Ru -0.55 -2.86 0.06; Ru -1.51 0.86 2.42; Ta -1.49 -1.49 -2.16; Ta -0.80 2.93 0.37; Ru 0.89 2.59 -1.58; Ru -3.02 1.86 0.56"}}}, {"hop": 2, "cell": 1, "between_sites_of": "Ta", "doubts": ["Some of these results are doubtful; see the notes after them."], "barrier_eV": {"r²SCAN": 0.47, "PBEsol": 0.29, "RPBE": 0.36}, "end_over_start_eV": {"r²SCAN": -0.03, "PBEsol": -0.4, "RPBE": -0.11}, "substitution_energy_eV": {"r²SCAN": 2.7, "PBEsol": 2.78, "RPBE": 2.66}, "binding_to_the_vacancy_eV": {"r²SCAN": -0.2, "PBEsol": -0.3, "RPBE": -0.08}, "activation_over_the_host's_own_atom_eV": {"r²SCAN": -0.8, "PBEsol": -0.84, "RPBE": -1.13}, "barrier_of_the_host's_own_atom_eV": {"r²SCAN": 1.47, "PBEsol": 1.43, "RPBE": 1.57}, "vacancy's_formation_energy_with_no_guest_eV": {"r²SCAN": 2.0, "PBEsol": 2.26, "RPBE": 1.8}, "log10_of_the_hop's_rate_per_s": {"100 °C": {"r²SCAN": 6.6, "PBEsol": 8.9, "RPBE": 8.0, "spread": 2.3}, "400 °C": {"r²SCAN": 9.7, "PBEsol": 10.9, "RPBE": 10.4, "spread": 1.2}}, "in_r²SCAN": {"with_no_vacancy": {"distance_from_the_site_Å": 0.6, "neighbours": {"N": {"count": 2, "shortest_Å": 2.39, "mean_Å": 2.45}, "Ru": {"count": 4, "shortest_Å": 2.67, "mean_Å": 2.75}, "Ta": {"count": 7, "shortest_Å": 2.68, "mean_Å": 3.06}}, "charge_e": -0.22, "volume_Å³": 15.9, "moment_μB": 0.0}, "at_the_start": {"neighbours": {"N": {"count": 1, "shortest_Å": 2.3, "mean_Å": 2.3}, "Ru": {"count": 5, "shortest_Å": 2.62, "mean_Å": 2.84}, "Ta": {"count": 6, "shortest_Å": 2.78, "mean_Å": 3.02}}, "charge_e": -0.09, "volume_Å³": 15.6, "moment_μB": 0.0, "atoms_near": "N -1.46 -1.71 -0.51; Ru 0.08 2.61 0.15; Ru -0.59 1.49 -2.17; N 0.95 -2.56 0.51; Ta 2.57 1.05 -0.11; Ru 1.44 -1.18 2.08; Ta 0.13 -2.46 -1.54; N -2.41 1.16 -1.16; Ru 1.62 -0.52 -2.38; Ta -1.05 -2.42 1.41; Ta -0.64 0.38 2.91; N -2.24 -0.45 1.98; Ta -2.43 1.71 0.78; Ru 1.51 1.66 2.20; Ta 2.88 -1.76 -0.19"}, "at_the_top": {"neighbours": {"N": {"count": 2, "shortest_Å": 2.19, "mean_Å": 2.2}, "Ru": {"count": 3, "shortest_Å": 2.63, "mean_Å": 2.69}, "Ta": {"count": 6, "shortest_Å": 2.81, "mean_Å": 3.28}}, "charge_e": 0.17, "volume_Å³": 17.4, "moment_μB": 0.0, "atoms_near": "N -0.99 -1.90 0.45; N -1.89 1.15 0.07; Ru 0.56 2.37 0.98; Ru 0.58 2.03 -1.66; Ru 2.19 -0.84 -1.43; Ta 0.63 -2.69 -0.53; Ta 2.96 0.83 0.73; Ta -2.06 1.67 1.97; Ta -2.51 -2.02 -0.83; N 1.44 -2.66 1.47; N -1.68 -0.68 2.98; Ta -0.53 -2.54 2.40; Ta -1.75 2.97 -0.93"}, "moving_most_across_the_top": "the guest", "at_the_end": {"neighbours": {"N": {"count": 1, "shortest_Å": 2.57, "mean_Å": 2.57}, "Ru": {"count": 6, "shortest_Å": 2.62, "mean_Å": 2.84}, "Ta": {"count": 4, "shortest_Å": 2.84, "mean_Å": 3.01}}, "charge_e": -0.05, "volume_Å³": 16.6, "moment_μB": 0.0}, "jump_Å": 3.24, "neighbours_left_behind": 9, "other_atoms_that_moved_over_1_Å": ["N 1.2", "Ta 1.0"], "band": [[0.0, 0.0], [0.1, 0.1], [0.3, 0.32], [1.1, 0.52], [1.8, 0.46], [2.6, 0.37], [3.0, 0.32], [3.0, 0.43], [3.1, 0.29], [3.2, 0.22], [3.2, 0.14]], "moved_with_spin": false, "rise_in_the_cell's_pressure_from_start_to_top_GPa": 0.0, "estimated_change_at_a_relaxed_volume_eV": {"barrier": 0.0}}, "notes_on_the_results": {"doubts": ["At the start, a host atom lies over 1 Å from its place in the hop of the host's own atom."]}}, {"hop": 3, "cell": 2, "between_sites_of": "Ta", "barrier_eV": {"r²SCAN": 0.18, "PBEsol": 0.2, "RPBE": 0.13}, "end_over_start_eV": {"r²SCAN": -0.71, "PBEsol": -0.63, "RPBE": -0.73}, "substitution_energy_eV": {"r²SCAN": 3.38, "PBEsol": 3.37, "RPBE": 3.12}, "binding_to_the_vacancy_eV": {"r²SCAN": -0.57, "PBEsol": -0.5, "RPBE": -0.51}, "activation_over_the_host's_own_atom_eV": {"r²SCAN": -0.79, "PBEsol": -0.99, "RPBE": -0.79}, "barrier_of_the_host's_own_atom_eV": {"r²SCAN": 1.54, "PBEsol": 1.68, "RPBE": 1.43}, "vacancy's_formation_energy_with_no_guest_eV": {"r²SCAN": 2.91, "PBEsol": 3.19, "RPBE": 2.65}, "log10_of_the_hop's_rate_per_s": {"100 °C": {"r²SCAN": 10.5, "PBEsol": 10.2, "RPBE": 11.1, "spread": 0.9}, "400 °C": {"r²SCAN": 11.8, "PBEsol": 11.7, "RPBE": 12.1, "spread": 0.4}}, "in_r²SCAN": {"with_no_vacancy": {"distance_from_the_site_Å": 0.2, "neighbours": {"N": {"count": 2, "shortest_Å": 2.19, "mean_Å": 2.22}, "Ru": {"count": 3, "shortest_Å": 2.74, "mean_Å": 2.8}, "Ta": {"count": 5, "shortest_Å": 2.98, "mean_Å": 3.09}}, "charge_e": 0.23, "volume_Å³": 17.8, "moment_μB": 0.0}, "at_the_start": {"neighbours": {"N": {"count": 2, "shortest_Å": 2.13, "mean_Å": 2.18}, "Ru": {"count": 3, "shortest_Å": 2.78, "mean_Å": 2.84}, "Ta": {"count": 4, "shortest_Å": 3.03, "mean_Å": 3.12}}, "charge_e": 0.32, "volume_Å³": 18.0, "moment_μB": 0.0, "atoms_near": "N -0.35 -1.99 0.66; N 0.71 1.97 0.75; N 2.73 -0.44 0.15; Ru 0.12 0.04 -2.78; Ru -2.18 0.37 -1.71; Ru -1.20 2.67 -0.25; Ta -2.24 -2.04 0.19; Ta -2.91 0.90 0.72; Ta 2.58 0.54 -1.69; Ta 2.50 1.37 1.46; N -2.52 -0.79 1.89"}, "at_the_top": {"neighbours": {"N": {"count": 2, "shortest_Å": 2.1, "mean_Å": 2.27}, "Ru": {"count": 3, "shortest_Å": 2.59, "mean_Å": 2.85}, "Ta": {"count": 5, "shortest_Å": 2.88, "mean_Å": 3.26}}, "charge_e": 0.26, "volume_Å³": 18.5, "moment_μB": 0.0, "atoms_near": "N -0.78 -1.30 1.45; N 2.32 0.34 0.67; Ru -0.14 0.93 -2.41; Ru -2.38 1.14 -1.11; Ta 2.26 1.35 -1.18; Ta -2.58 -1.31 0.73; N 0.35 2.68 1.29; Ru -2.09 -1.19 -1.95; Ta -0.10 -3.04 1.29; N 1.58 -3.02 0.22; Ta 3.08 -1.48 0.84; Ru 2.11 -0.51 -2.83; Ta 2.15 2.12 1.95"}, "moving_most_across_the_top": "the guest", "at_the_end": {"neighbours": {"N": {"count": 2, "shortest_Å": 2.36, "mean_Å": 2.46}, "Ru": {"count": 7, "shortest_Å": 2.69, "mean_Å": 2.9}, "Ta": {"count": 5, "shortest_Å": 2.82, "mean_Å": 3.28}}, "charge_e": 0.07, "volume_Å³": 16.6, "moment_μB": 0.0}, "jump_Å": 2.83, "neighbours_left_behind": 5, "other_atoms_that_moved_over_1_Å": [], "band": [[0.0, 0.0], [0.2, 0.03], [0.7, 0.13], [1.0, 0.15], [1.5, 0.07], [2.0, -0.11], [2.5, -0.32], [2.7, -0.56], [2.8, -0.65]], "moved_with_spin": false, "rise_in_the_cell's_pressure_from_start_to_top_GPa": 0.07, "estimated_change_at_a_relaxed_volume_eV": {"barrier": 0.0}}}, {"hop": 4, "cell": 3, "between_sites_of": "Ru", "no_barrier": "From both sites the guest relaxed to within 1 Å of one place, so it makes no hop between them.", "substitution_energy_eV": {"r²SCAN": 1.18, "PBEsol": 0.97, "RPBE": 1.05}, "binding_to_the_vacancy_eV": {"r²SCAN": -0.06, "PBEsol": -0.11, "RPBE": -0.06}, "barrier_of_the_host's_own_atom_eV": {"r²SCAN": 2.09, "PBEsol": 2.05, "RPBE": 1.98}, "vacancy's_formation_energy_with_no_guest_eV": {"r²SCAN": 0.49, "PBEsol": 0.74, "RPBE": 0.46}, "in_r²SCAN": {"with_no_vacancy": {"distance_from_the_site_Å": 0.2, "neighbours": {"N": {"count": 1, "shortest_Å": 2.58, "mean_Å": 2.58}, "Ru": {"count": 5, "shortest_Å": 2.85, "mean_Å": 2.97}, "Ta": {"count": 7, "shortest_Å": 2.77, "mean_Å": 3.02}}, "charge_e": -0.31, "volume_Å³": 17.4, "moment_μB": 0.0}, "at_the_start": {"neighbours": {"N": {"count": 1, "shortest_Å": 2.39, "mean_Å": 2.39}, "Ru": {"count": 4, "shortest_Å": 2.83, "mean_Å": 2.94}, "Ta": {"count": 7, "shortest_Å": 2.74, "mean_Å": 3.06}}, "charge_e": -0.24, "volume_Å³": 18.0, "moment_μB": 0.0}}}], "run_times": ["r²SCAN relaxations and elastic bands in our DFT code, for a hop into a vacancy, 4 runs (107 atoms): 36 to 71 s each on one H200.", "searches for lower electronic states, and single points in r²SCAN, PBEsol and RPBE, in our DFT code, 6 runs (107 to 108 atoms): 45 to 153 s each on one H200.", "a search for paths on the learned potential PET-MAD-S 1.6, 4 runs (107 atoms): 56 to 682 s each on 4 vCPUs (AMD EPYC, Intel Xeon).", "r²SCAN relaxations and elastic bands in our DFT code, for a hop into a vacancy, 4 runs (107 atoms): 412 to 2,848 s each on 16 vCPUs (Intel Xeon, Intel Xeon 6975P-C).", "searches for lower electronic states, and single points in r²SCAN, PBEsol and RPBE, in our DFT code, 8 runs (107 to 108 atoms): 46 to 184 s each on one H100.", "r²SCAN relaxations in our DFT code, of a guest on the host's site, 4 runs (108 atoms): 285 to 496 s each on 8 vCPUs (Intel Xeon).", "searches for lower electronic states, and single points in r²SCAN, PBEsol and RPBE, in our DFT code (108 atoms): 1,618 s on 16 vCPUs (Intel Xeon 6975P-C).", "r²SCAN relaxation of an element's crystal in our DFT code, 3 runs (1 to 2 atoms): 8 to 12 s each on 8 vCPUs (AMD EPYC).", "PBEsol relaxation of an element's crystal in our DFT code, 3 runs (1 to 2 atoms): 6 to 9 s each on 8 vCPUs (AMD EPYC).", "RPBE relaxation of an element's crystal in our DFT code, 3 runs (1 to 2 atoms): 7 to 9 s each on 8 vCPUs (AMD EPYC)."]}